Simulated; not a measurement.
{"formula": "AuSb", "space_group": "Cmcm", "property": "orbital make-up of the electronic states", "method": {"name": "r²SCAN+rVV10, with Löwdin's projections of the states", "program": "our DFT code", "known_error": "In our tests on 61 crystals, our DFT code and VASP agreed within 0.05 eV on a centre and 1 point on a share nine times in ten, but another choice of orbitals often changes a share by 10 to 60% of itself, and typically moves a centre by 0.1 eV, or by 0.3 for an early metal's d and 0.7 for a metal's p."}, "notes": ["Our DFT code projects the states on free atoms' orbitals, made orthogonal by Löwdin's method, and our own script averages over energy, so counts and shares are approximate.", "A shell's centre is the mean energy of the middle 80% of its filled states, over all its element's atoms, and its marks are the means around their 10% and 90% points. Its count includes its share of the bonds, so a formally empty shell has one too.", "Energies are from the Fermi level, and states are counted down to −12 eV, or −17 for Sb 5s and Sb 5p. A shell may have gaps between its marks, so its centre is a mean and needn't be a level. Weight in a distant band can pull a mark far out, and the centre too.", "Densities of states are of both spins, and are converged to about 5%, except beside narrow peaks and in dips. Those at the Fermi level are averaged over about 0.1 eV, so beside a steep edge they take in its tail.", "The rest of the states lies in shells that aren't named, such as most elements' outer s, or in no orbital, as between the atoms. Most metals' empty p shells aren't projected on, so their neighbours' counts and shares take in part of that weight.", "These states are calculated without spin–orbit coupling, which would split Au 5d and Sb 5p."], "caution": "The crystal's structure or ground state is in some doubt; see the notes after the results.", "values": {"filled_shells": {"Au 5d": {"electrons_per_atom": 9.6, "centre_eV": -4.99, "lower_mark_eV": -6.3, "upper_mark_eV": -3.4}, "Sb 5s": {"electrons_per_atom": 1.9, "centre_eV": -9.2, "lower_mark_eV": -11.2, "upper_mark_eV": -3.0}, "Sb 5p": {"electrons_per_atom": 3.3, "centre_eV": -3.31, "lower_mark_eV": -6.7, "upper_mark_eV": -0.6}}, "states_at_the_fermi_level_per_eV_per_atom": 0.41, "mean_states_per_eV_per_atom_in_ranges_from_the_fermi_level": {"−1.5 to 0 eV": 0.5, "−0.3 to 0 eV": 0.4, "0 to 0.3 eV": 0.4, "0 to 1.5 eV": 0.37}, "shares_at_the_fermi_level_percent": {"Sb 5p": 70, "Au 5d": 14, "Sb 5s": 4, "the rest": 12}, "states_at_the_fermi_level_per_eV_per_atom_of_its_element": {"Au 5d": 0.11, "Sb 5s": 0.031, "Sb 5p": 0.58}}, "structure": {"cell": {"a": 5.491, "b": 7.608, "c": 4.545}, "sites": [["Au", "4c", 0, 0.1062, 0.25], ["Sb", "4c", 0, 0.6948, 0.25]], "relaxed_in": "r²SCAN+rVV10", "starting_structure": "a calculated one from the Alexandria database"}, "ground_state": {"method": "r²SCAN+rVV10", "program": "our DFT code", "energy_above_hull_meV_per_atom": 58, "magnetic_order": "none"}, "notes_on_the_results": {"notes": ["Within 1.5 eV of the Fermi level the density of states, per eV and atom and averaged over about 0.1 eV, is highest (0.64) at −0.95 eV. Within 1.5 eV of the Fermi level it is lowest (0.32) at +1.45 eV.", "The remaining notes are on the crystal's structure and ground state.", "Another structure of this formula, one from Alexandria in space group Fm-3m, lies 26 meV per atom below the crystal."]}, "run_times": {"this_property": ["Our DFT code, r²SCAN+rVV10 single point with density of states (4 atoms, 8×8×8 k-mesh, 15×15×15 k-mesh for the density of states): 19 s on 16 vCPUs (Intel Xeon)."]}}